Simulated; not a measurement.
{"formula": "CsBiMgI6", "space_group": "P312", "property": "effective masses", "method": {"name": "r²SCAN+rVV10 without spin–orbit coupling or phonons, as the bare bands' conductivity masses, averaged over each edge's carriers at 300 K", "program": "The DFT code and BoltzTraP2 26.3.1"}, "notes": ["A carrier's mass is the harmonic mean over directions.", "The distance to the next band is the least at one k-point, among the states within 0.1 eV of the edge.", "Spin–orbit coupling on its heavy atoms can change the masses markedly.", "Values are capped at 50 mₑ. A heavier mass is only rough, and the interpolation's noise can make it far too light.", "Coordinates of k are in the reciprocal axes of the conventional cell.", "The remaining notes are on the crystal's structure and ground state.", "Without spin–orbit coupling, the gap in r²SCAN+rVV10 of a compound of Pb, Bi or Po can be far wider than the real one, as it is in PbTe and Bi₂Te₃.", "With spin–orbit coupling a gap in r²SCAN+rVV10 is usually too narrow, so it needn't be nearer the real one than the gap without."], "caution": "Some of these results are doubtful; see the notes after them.", "values": {"electron_mass_mₑ": 1.5, "electron_masses_by_direction_mₑ": {"in the ab plane": 1.5, "along c": 1.6}, "electron_density_of_states_mass_mₑ": 2.4, "effective_density_of_conduction_states_at_300_K_per_cm3": 9.6e+19, "conduction_bottom_at": "near k = (0.66, −0.33, 0.21)", "distance_to_the_next_conduction_band_eV": 0.17, "hole_mass_mₑ": 6.9, "hole_masses_by_direction_mₑ": {"in the ab plane": 4.8, "along c": "over 50"}, "hole_density_of_states_mass_mₑ": 16, "effective_density_of_valence_states_at_300_K_per_cm3": 1.6e+21, "valence_top_at": "near k = (0.33, −0.14, 0.45)", "distance_to_the_next_valence_band_eV": 0.03}, "structure": {"cell": {"a": 7.677, "c": 8.537}, "sites": [["Cs", "1a", 0, 0, 0], ["Bi", "1d", "1/3", "2/3", 0.5], ["Mg", "1f", "2/3", "1/3", 0.5], ["I", "6l", 0.3716, 0.0158, 0.2968]], "relaxed_in": "r²SCAN+rVV10", "starting_structure": "a calculated one from the Alexandria database"}, "ground_state": {"method": "r²SCAN+rVV10", "program": "dft", "energy_above_hull_meV_per_atom": 57, "magnetic_order": "none"}, "notes_on_the_results": {"notes": ["Holes, whose edge lies at a point near k = (0.33, −0.14, 0.45): 4.76 mₑ in the ab plane and 59 along c, with a harmonic mean of 6.86. Their density-of-states mass, with all bands and valleys, is 15.9 mₑ. At the edge's own wavevector, the next band lies 0.15 eV lower. Among the states within 0.1 eV of the edge, that vertical distance falls to about 0.03 eV."], "on_the_method": {"known_error": "We have no test on bands as narrow as its holes', whose masses depend strongly on the functional, and whose real carriers often hop as small polarons."}}, "run_times": {"this_property": ["r²SCAN+rVV10 single point with band energies, 2 runs (9 atoms, 3×3×3 k-mesh): 12 s (bands at 2 k-points) and 44 s (bands at 24 k-points) on 4 vCPUs (Intel Xeon).", "r²SCAN+rVV10 single point with band energies, 4 runs (9 atoms, 3×3×3 k-mesh): from 33 s (bands at 251 k-points) to 70 s (bands at 320 k-points) on 16 vCPUs (Intel Xeon), summing to 3.6 min.", "BoltzTraP2, band interpolation and Boltzmann transport (9 atoms, 9 bands, 389 irreducible k-points): 5 s on 4 vCPUs (AMD EPYC).", "Together these used 61 vCPU-minutes."]}}